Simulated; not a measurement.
{"formula": "Hf2Pt2InBi", "space_group": "I-42d", "property": "lattice thermal conductivity", "of": {"temperature_K": 300}, "method": {"name": "the phonons' Boltzmann equation with three-phonon, four-phonon and isotope scattering, and wave-like tunnelling between branches, on forces from r²SCAN", "program": "The DFT code, phono3py 4.13 and FourPhonon 1.3, with our own scripts for the force constants", "known_error": "In our test of r²SCAN near 300 K on 44 crystals that are bonded in three dimensions, it lay typically 13% above single crystals' measured values and 50% above polycrystals', and one in ten was off by a factor of 2."}, "notes": ["The crystal is taken as perfectly ordered, and any mixing of its elements on one kind of site, as in a solid solution, would usually lower the conductivity, and greatly if their masses differ widely.", "The conductivity is a mean over directions, for the perfect lattice as it is at 0 K, whether or not that survives to this temperature.", "The force constants were fitted to the forces in 118 randomly displaced supercells, with Born charges found by perturbation theory with r²SCAN.", "The strongest bonds set the cubic forces' share, which says little of a loosely held atom.", "The carriers' medians are weighted by the heat that each mode carries, and that of the free path needn't be the product of the other two. These medians follow whichever modes still carry the heat, so more scattering can raise them.", "Branches are counted from the lowest at each wavevector.", "The phonons' mesh has 810 wavevectors, and a listed mode's share of the heat is that of all its equivalent wavevectors together. The modes nearest Γ also stand for the longer waves that the mesh misses, so their shares, and those of the lowest frequencies, depend on the mesh.", "Tunnelling between branches is in the conductivity, and is left out of the shares of the heat and of the medians.", "Wavevectors q are in the reciprocal axes of the conventional cell.", "The vibrations are calculated without spin–orbit coupling, which can shift them with such heavy atoms.", "The remaining notes are on the crystal's structure and ground state.", "In an intermetallic compound, boride, carbide or silicide of a transition metal, the gap in r²SCAN can be too wide as well as too narrow.", "With spin–orbit coupling a gap in r²SCAN is usually too narrow, so it needn't be nearer the real one than the gap without."], "structure": {"cell": {"a": 6.408, "c": 12.845}, "sites": [["Hf", "8c", 0, 0, 0.2445], ["Pt", "8d", 0.2455, 0.25, 0.125], ["In", "4a", 0, 0, 0], ["Bi", "4b", 0, 0, 0.5]], "relaxed_in": "r²SCAN", "starting_structure": "a calculated one from the Open Quantum Materials Database"}, "values": {"conductivity_W_per_m_K": 8.6, "conductivity_by_axis_W_per_m_K": {"a": 8.9, "b": 8.9, "c": 8.0}, "isotopically_pure_conductivity_W_per_m_K": 8.6, "conductivity_in_100_nm_grains_W_per_m_K": 4.7, "conductivity_by_axis_within_one_100_nm_grain_W_per_m_K": {"a": 4.9, "b": 4.9, "c": 4.2}, "frequency_below_which_heat_is_carried_in_100_nm_grains_cm-1": {"50%": 64, "90%": 116}, "percent_of_heat_by_the_lowest_three_branches_in_100_nm_grains": 56, "lattice_thermal_diffusivity_mm2_per_s": 4.7, "isochoric_heat_capacity_MJ_per_m3_K": 1.82, "heat_carriers": {"median_free_path_nm": 70, "median_speed_km_per_s": 2.0, "median_lifetime_ps": 28, "percent_of_heat_capacity_that_carries_half_the_heat": 1.2}, "frequency_below_which_heat_is_carried_cm-1": {"50%": 45, "90%": 104}, "percent_of_heat_by_frequency_cm-1": {"0 to 20": 16, "20 to 40": 30, "40 to 60": 18, "60 to 80": 15, "80 to 100": 9, "100 to 120": 7, "over 120": 5}, "percent_of_heat_by_branch": {"1": 26, "2": 19, "3": 27, "4": 3, "5": 3, "6": 2, "7 to 36": 21}, "modes_that_carry_the_most_heat": [{"branch": 3, "at": "q = (1/9, 0, 0)", "equivalent_wavevectors": 4, "frequency_cm-1": 23, "speed_km_per_s": 3.9, "lifetime_ps": 180, "percent_of_heat": 4.8}, {"branch": 3, "at": "q = (1/9, 0, 1/5)", "equivalent_wavevectors": 8, "frequency_cm-1": 31, "speed_km_per_s": 3.9, "lifetime_ps": 78, "percent_of_heat": 3.5}, {"branch": 1, "at": "q = (1/9, 0, 1/5)", "equivalent_wavevectors": 8, "frequency_cm-1": 15, "speed_km_per_s": 2.0, "lifetime_ps": 300, "percent_of_heat": 3.3}, {"branch": 3, "at": "q = (0, 0, 1/5)", "equivalent_wavevectors": 2, "frequency_cm-1": 20, "speed_km_per_s": 3.9, "lifetime_ps": 240, "percent_of_heat": 2.7}, {"branch": 1, "at": "q = (1/9, 0, 0)", "equivalent_wavevectors": 4, "frequency_cm-1": 13, "speed_km_per_s": 2.2, "lifetime_ps": 250, "percent_of_heat": 2.0}, {"branch": 2, "at": "q = (1/9, 0, 0)", "equivalent_wavevectors": 4, "frequency_cm-1": 13, "speed_km_per_s": 2.2, "lifetime_ps": 210, "percent_of_heat": 1.8}, {"branch": 3, "at": "q = (1/9, 1/9, 1/5)", "equivalent_wavevectors": 8, "frequency_cm-1": 39, "speed_km_per_s": 3.9, "lifetime_ps": 42, "percent_of_heat": 1.7}, {"branch": 2, "at": "q = (1/9, 0, 1/5)", "equivalent_wavevectors": 8, "frequency_cm-1": 17, "speed_km_per_s": 2.2, "lifetime_ps": 120, "percent_of_heat": 1.6}], "heat_capacity_weighted_anharmonic_linewidth_percent_of_frequency": 0.49, "cubic_forces_at_classical_thermal_displacements_percent_of_harmonic": 14, "four_phonon_percent_of_heat_carrying_phonons_scattering": 4, "tunnelling_percent_of_conductivity": 2}, "ground_state": {"method": "r²SCAN", "program": "dft", "energy_above_hull_meV_per_atom": 0, "magnetic_order": "none"}, "notes_on_the_results": {"notes": ["The conductivity would be 4% higher without four-phonon scattering, and 1% lower in the relaxation-time approximation.", "Our own correction for the longest sound waves, which phono3py's mesh samples poorly, gives 11% of the conductivity.", "The grains' walls are taken to scatter every phonon. The conductivity in grains includes 0.20 W/(m K) of tunnelling, which was calculated again with the walls' scattering added to the modes' widths. The values by axis within one grain include tunnelling.", "By the fitted force constants, the lowest optical mode at Γ is 79 cm⁻¹, moving the atoms mostly perpendicular to c, with 46% of its kinetic energy on Bi, 31% on Pt and 18% on Hf; and the lowest mode of the waves that double the cell, at the zone-boundary point q = (0, 0, 1), is 51 cm⁻¹, moving the atoms mostly perpendicular to c, with 39% of its kinetic energy on Pt, 27% on Hf, 22% on Bi and 12% on In. A mode can be low because its atoms are heavy, so these shares needn't show which atom is held most loosely.", "A separate calculation of its harmonic spectrum, by frozen waves, found no imaginary mode at its own wavevectors."]}, "run_times": {"this_property": ["Drawing of randomly displaced supercells: 2 s on 4 vCPUs (Intel Xeon).", "r²SCAN single point, 112 runs: from 10 s (36 atoms, 12 k-points) to 78 s (48 atoms, 12 k-points) on 16 vCPUs, summing to 54 min.", "r²SCAN single point, 10 runs (36 atoms, 9 k-points): 36 to 41 s each on 4 vCPUs (AMD EPYC), summing to 6.5 min.", "r²SCAN DFPT permittivity and Born charges with their ground state (12 atoms, 5×5×5 k-mesh, further k-points of its own for the field's response): 52 s on 16 vCPUs (AMD EPYC).", "phono3py and FourPhonon, phonon Boltzmann transport with three-phonon scattering and randomly sampled four-phonon processes, after a fit of force constants to given forces (12 atoms, 810 three-phonon q-points): 3.4 min on 16 vCPUs (AMD EPYC).", "Together these used 16 vCPU-hours."]}}